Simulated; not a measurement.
{"formula": "ScHfCoRh", "space_group": "F-43m", "property": "relaxed structure and formation energy", "method": {"name": "r²SCAN", "program": "dft", "known_error": "On magnetic metals in our tests, it missed measured formation enthalpies by 0.08 eV per atom and volumes by 2% on average. Its competing phases and elements may have used any of our builds. Put on one zero, their energies agreed within 0.13 meV per atom in nine of ten, but about one magnetic run in fifty ended in another state."}, "notes": ["A learned potential took the relaxation's first steps, and DFT finished it. No distortion of lower symmetry was looked for, except any that an order of spins or orbitals brings, so the crystal may be unstable against one.", "The values with spin–orbit coupling rest on a further run, with no atom moved and the spins started along c. All the others leave it out.", "The hull is built from a list of measured and predicted phases of these elements, in the same method. Most of those were relaxed by a learned potential and then loosely by DFT, which in a few left the potential's cell as it was.", "In our tests the cohesive energies of 22 transition metals missed by 0.4 eV per atom on average, and a compound carries its elements' errors in proportion.", "The states at the Fermi level are averaged over about 0.1 eV.", "Our list of phases has no other structure of this formula, so none was compared.", "r²SCAN puts the magnetic metals Cr, Fe and Co too low in energy beside many of their compounds, so one that has been made can seem unstable, most of all where that element is among its competing phases. In our tests, the formation energies of CoSb, Co₂P, Zr₂Co, HfCo₂, FeGe, FeSi and Cr₃Si lay about 0.1 to 0.2 eV per atom above measured ones, but those of Pt's alloys with Cr or Fe (CrPt₃, FePt, FePt₃ and Fe₃Pt) lay about as far below.", "r²SCAN can give a metal moments that are too large, or that the real one lacks, and can choose the wrong order."], "values": {"formation_energy_eV_per_atom": -0.678, "energy_above_hull_meV_per_atom": 65, "cohesive_energy_eV_per_atom": 5.82, "band_gap_eV": 0.0, "states_at_fermi_level_per_eV_per_atom": 0.35, "unenhanced_sommerfeld_coefficient_mJ_per_K2_per_mol_of_atoms": 0.82, "density_g_per_cm3": 9.73, "volume_Å3_per_atom": 16.44, "magnetic_order": "ferromagnetic", "kind_of_order_is_decided_in_this_method": true, "net_moment_μB_per_formula_unit": 1.04, "formation_energy_with_spin_orbit_eV_per_atom": -0.682, "band_gap_with_spin_orbit_eV": 0.0, "states_at_fermi_level_with_spin_orbit_per_eV_per_atom": 0.35, "dimensions_of_bonding": 3, "is_polar": false, "nearest_neighbours_Å": {"Hf–Co": 2.77, "Sc–Co": 2.77, "Sc–Rh": 2.77}, "neighbours": {"Sc": "4 Co at 2.77 Å, 4 Rh at 2.77 Å and 6 Hf at 3.20 Å", "Hf": "4 Co at 2.77 Å, 4 Rh at 2.77 Å and 6 Sc at 3.20 Å", "Co": "4 Sc at 2.77 Å, 4 Hf at 2.77 Å and 6 Rh at 3.20 Å", "Rh": "4 Sc at 2.77 Å, 4 Hf at 2.77 Å and 6 Co at 3.20 Å"}, "lowest_mixture_of_other_formulas": [{"formula": "HfCo", "space_group": "Pm-3m", "share_of_atoms": 0.5, "formation_energy_eV_per_atom": -0.412, "structure_is_from": "the Materials Project"}, {"formula": "ScRh", "space_group": "Pm-3m", "share_of_atoms": 0.5, "formation_energy_eV_per_atom": -1.075, "structure_is_from": "the Materials Project"}], "energy_above_that_mixture_meV_per_atom": 65}, "structure": {"cell": {"a": 6.408}, "sites": [["Sc", "4a", 0, 0, 0], ["Hf", "4b", 0.5, 0.5, 0.5], ["Co", "4c", 0.25, 0.25, 0.25], ["Rh", "4d", 0.75, 0.75, 0.75]], "relaxed_in": "r²SCAN", "before_relaxation": {"source": "a calculated one from the Alexandria database", "space_group": "F-43m", "cell": {"a": 6.398}, "sites": [["Sc", "4a", 0, 0, 0], ["Hf", "4b", 0.5, 0.5, 0.5], ["Co", "4c", 0.25, 0.25, 0.25], ["Rh", "4d", 0.75, 0.75, 0.75]]}}, "notes_on_the_results": {"notes": ["The formation energy is relative to hcp Sc (ferromagnetic in r²SCAN, unlike the real metal; the moments lower that metal by about 40 meV per Sc atom), hcp Hf, ferromagnetic fcc Co (lower in r²SCAN than its usual form) and fcc Rh."]}, "run_times": {"relaxation_and_ground_state": ["The learned potential PET-OMat, first guess at the structure, which DFT may not use (4 atoms): 6 s on 4 vCPUs (AMD EPYC).", "r²SCAN single point, 8 runs: from 5 s (4 atoms, 8×8×8 k-mesh, light settings) to 46 s (16 atoms, 128 k-points, spin-polarised, light settings) on 4 vCPUs (AMD EPYC), summing to 2.4 min.", "r²SCAN single point (8 atoms, 1,728 k-points, spin-polarised): 31 s on 16 vCPUs (AMD EPYC).", "r²SCAN relaxation (4 atoms, 8×8×8 k-mesh, spin-polarised, 4 steps): 15 s on 4 vCPUs (AMD EPYC).", "r²SCAN relaxation, 3 runs (spin-polarised, 4 steps): from 15 s (4 atoms, 3,456 k-points) to 61 s (8 atoms, 1,728 k-points) on 16 vCPUs (AMD EPYC), summing to 92 s.", "r²SCAN single point (8 atoms, 640 k-points, spin-polarised): 50 s on 16 vCPUs (AMD EPYC).", "r²SCAN relaxation (8 atoms, 640 k-points, spin-polarised, 4 steps): 2.4 min on 16 vCPUs (AMD EPYC).", "r²SCAN single point with band energies (4 atoms, 3,456 k-points, bands at 132 k-points, spin-polarised): 36 s on 4 vCPUs (AMD EPYC).", "r²SCAN single point with density of states (4 atoms, 13×13×13 k-mesh, spin-polarised): 25 s on 4 vCPUs (AMD EPYC).", "r²SCAN+SOC single point with density of states (4 atoms, 13×13×13 k-mesh): 40 s on 16 vCPUs (AMD EPYC).", "Together these used 1.8 vCPU-hours."]}}